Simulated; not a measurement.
{"formula": "SrNb3S6", "space_group": "P6_3/mcm", "property": "electric field gradients and quadrupole couplings", "method": {"name": "r²SCAN", "program": "dft", "known_error": "In our tests on 74 crystals, 83 quadrupole couplings of various elements lay typically 10% from the measured ones, and within 25% four times in five, though small ones can be far off."}, "notes": ["The gradients are for atoms at rest. Vzz is the tensor's principal value of largest size. A coupling is the size of eQVzz/h, for the isotope's tabulated quadrupole moment Q (Stone, IAEA, INDC(NDS)-0833, 2021). A site's number counts its element's sites in the structure's order."], "caution": "Some of these results are doubtful; see the notes after them.", "values": {"sites": {"Sr": {"Vzz_1e21_V_per_m2": -7.45, "asymmetry": 0.0, "isotope": "87Sr", "quadrupole_coupling_size_MHz": 54.9, "highest_NQR_line_MHz": 9.16}, "Nb1": {"Vzz_1e21_V_per_m2": -4.49, "asymmetry": 0.0, "Vzz_axis": "along c", "isotope": "93Nb", "quadrupole_coupling_size_MHz": 34.8, "highest_NQR_line_MHz": 5.79}, "Nb2": {"Vzz_1e21_V_per_m2": -3.92, "asymmetry": 0.0, "Vzz_axis": "along c", "isotope": "93Nb", "quadrupole_coupling_size_MHz": 30.3, "highest_NQR_line_MHz": 5.06}, "S": {"Vzz_1e21_V_per_m2": -2.43, "asymmetry": 0.24, "isotope": "33S", "quadrupole_coupling_size_MHz": 4.08, "highest_NQR_line_MHz": 2.06}}}, "structure": {"cell": {"a": 5.846, "c": 15.067}, "sites": [["Sr", "2b", 0, 0, 0], ["Nb", "2a", 0, 0, 0.25], ["Nb", "4c", "1/3", "2/3", 0.25], ["S", "12k", 0.336, 0, 0.1473]], "relaxed_in": "r²SCAN", "starting_structure": "a guess, made by putting other elements into another crystal's structure, and relaxing or resizing it with learned potentials"}, "ground_state": {"method": "r²SCAN", "program": "dft", "energy_above_hull_meV_per_atom": 0, "magnetic_order": "none"}, "notes_on_the_results": {"notes": ["By Löwdin's projections, Nb1's d orbitals hold 4.12 electrons, and dxy + dx²−y² − (dxz + dyz)/2 − dz² is 0.00, with z along the axis of Vzz; Nb2's d orbitals hold 4.13 electrons, and dxy + dx²−y² − (dxz + dyz)/2 − dz² is +0.06, with z along the axis of Vzz. These counts move charge from anions to cations, so they compare only between sites with like neighbours, and to about 0.03 electron. A positive imbalance makes Vzz more positive, but uneven p orbitals, which aren't counted, often outweigh it.", "At Sr and S, a coarser mesh of k-points may change the gradient by up to a quarter, or by 0.04 × 10²¹ V/m² where it is small."]}, "run_times": {"this_property": ["r²SCAN single point with electric field gradients, 2 runs (20 atoms): 11 s (324 k-points) and 14 s (605 k-points) on 16 vCPUs (AMD EPYC).", "r²SCAN single point (20 atoms, 324 k-points): 16 s on 16 vCPUs (AMD EPYC).", "Together these used 11 vCPU-minutes."]}}